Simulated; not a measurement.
{"formula": "CsRbPb2F6", "space_group": "Amm2", "property": "relaxed structure and formation energy", "method": {"name": "r²SCAN", "program": "dft", "known_error": "On oxides and halides in our tests, it missed measured formation enthalpies by 0.07 eV per atom and volumes by 1% on average. Its competing phases and elements may have used any of our builds. Put on one zero, their energies agreed within 0.13 meV per atom in nine of ten, but about one magnetic run in fifty ended in another state."}, "notes": ["The values with spin–orbit coupling rest on a further run, with no atom moved. All the others leave it out. In our tests on four compounds of Pb, formation energies lay 0.12 eV per atom below measured enthalpies on average without the coupling, and 0.03 below with it.", "The hull is built from a list of measured and predicted phases of these elements, in the same method. Most of those were relaxed by a learned potential and then loosely by DFT, which in a few left the potential's cell as it was.", "Without spin–orbit coupling, which lowers free atoms of Tl, Pb, Bi and Po, the cohesive energy is too high.", "A label such as F1 counts that element's sites, in the structure's order.", "The formation energy is relative to bcc Cs, bcc Rb, fcc Pb and F₂ molecules.", "Our list of phases has no other structure of this formula, so none was compared.", "Without spin–orbit coupling, the gap in r²SCAN of a halide of Tl or Pb is typically about 10% too narrow.", "With spin–orbit coupling a gap in r²SCAN is usually too narrow, so it needn't be nearer the real one than the gap without."], "caution": "Some of these results are doubtful; see the notes after them.", "structure": {"cell": {"a": 4.765, "b": 9.243, "c": 9.927}, "sites": [["Cs", "2a", 0, 0, 0], ["Rb", "2a", 0, 0, 0.436], ["Pb", "4e", 0.5, 0.24, 0.7311], ["F", "2b", 0.5, 0, 0.2087], ["F", "2b", 0.5, 0, 0.8261], ["F", "4d", 0, 0.2375, 0.2581], ["F", "4e", 0.5, 0.198, 0.4499]], "relaxed_in": "r²SCAN", "before_relaxation": {"source": "a calculated one, made by putting other elements into a structure from the Materials Project or the Crystallography Open Database and relaxing it with the learned potential PET-OMat", "space_group": "Amm2", "cell": {"a": 4.917, "b": 9.606, "c": 9.606}, "sites": [["Cs", "2a", 0, 0, 0], ["Rb", "2a", 0, 0, 0.4683], ["Pb", "4e", 0.5, 0.2483, 0.7469], ["F", "2b", 0.5, 0, 0.2002], ["F", "2b", 0.5, 0, 0.8103], ["F", "4d", 0, 0.2341, 0.2603], ["F", "4e", 0.5, 0.1896, 0.4921]]}}, "values": {"formation_energy_eV_per_atom": -2.691, "energy_above_hull_meV_per_atom": 16, "cohesive_energy_eV_per_atom": 3.93, "band_gap_eV": 3.95, "gap_is_direct": false, "least_direct_gap_eV": 4.16, "density_g_per_cm3": 5.67, "volume_Å3_per_atom": 21.86, "magnetic_order": "none", "formation_energy_with_spin_orbit_eV_per_atom": -2.622, "band_gap_with_spin_orbit_eV": 3.38, "least_direct_gap_with_spin_orbit_eV": 3.4, "dimensions_of_bonding": 3, "is_polar": true, "nearest_neighbours_Å": {"Pb–F": 2.25, "Rb–F": 2.82, "Cs–F": 2.94}, "neighbours": {"Cs": "12 F at 2.94 to 3.70 Å", "Rb": "8 F (2 at 2.82, 4 at 3.01 and 2 at 3.28 Å)", "Pb": "6 F (1 at 2.25, 4 at 2.41 and 1 at 2.82 Å)", "F1": "2 Pb at 2.41 Å (169° apart), 2 Cs at 3.16 Å and 2 Rb at 3.28 Å", "F2": "2 Pb at 2.41 Å (134° apart) and 2 Cs at 2.94 Å", "F3": "2 Pb at 2.41 Å (164° apart), 1 Rb at 2.82 Å and 2 Cs at 3.37 and 3.41 Å", "F4": "2 Pb at 2.25 and 2.82 Å, 2 Rb at 3.01 Å and 2 Cs at 3.70 Å"}, "shortest_distances_of_other_pairs_Å": {"Rb–Pb": 3.95}, "lowest_mixture_of_other_formulas": [{"formula": "RbPbF3", "space_group": "Pnma", "share_of_atoms": 0.5, "formation_energy_eV_per_atom": -2.706, "structure_is_by_analogy": true}, {"formula": "CsPbF3", "space_group": "Pnma", "share_of_atoms": 0.5, "formation_energy_eV_per_atom": -2.709, "structure_is_by_analogy": true}], "energy_above_that_mixture_meV_per_atom": 16}, "notes_on_the_results": {"notes": ["DFT reaches this structure both by itself and after a learned potential has taken the relaxation's first steps. No distortion of lower symmetry was looked for, except any that an order of spins or orbitals brings, so the crystal may be unstable against one.", "The crystal's relaxation moved far from the starting structure.", "Through its 6 F, Pb shares corners with 6 Pb (Pb–F–Pb 134 to 169°). That count leaves out Cs and Rb.", "The CsPbF₃ in the mixture lies 12 meV per atom below a measured form, which is in space group Pm-3m (COD 1525673).", "No moments survive from a start with parallel spins.", "The band gap is indirect, from the zone-boundary point k = (0.5, 0, 0) to the zone-boundary point k = (0, 0, 1). The least direct gap lies at the zone-boundary point k = (0.5, 0, 0). Here k is in the reciprocal axes of the conventional cell."]}, "run_times": {"relaxation_and_ground_state": ["The learned potential PET-MAD, first guess at the structure, which DFT may not use (10 atoms): 16 s on 4 vCPUs (Intel Xeon).", "r²SCAN single point, 4 runs (10 atoms): from 9 s (32 k-points) to 31 s (160 k-points) on 4 vCPUs (Intel Xeon), summing to 82 s.", "r²SCAN relaxation, 2 runs (10 atoms): 22 s (24 k-points, 6 steps) and 30 s (48 k-points, 7 steps) on 4 vCPUs (Intel Xeon).", "r²SCAN single point with band energies, 2 runs (10 atoms, 48 k-points): 15 s (bands at 16 k-points) and 32 s (bands at 69 k-points) on 4 vCPUs (Intel Xeon).", "r²SCAN+SOC single point with band energies, 2 runs (10 atoms, 32 k-points): 5 s (bands at 10 k-points) and 14 s (with a search for the band edges over many further k-points) on 16 vCPUs.", "Together these used 18 vCPU-minutes."]}}